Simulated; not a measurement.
{"formula": "Cu4FeGe2S7", "space_group": "C2", "property": "relaxed structure and formation energy", "method": {"name": "r²SCAN", "program": "dft", "known_error": "On compounds other than oxides and halides in our tests, it missed measured formation enthalpies by 0.06 eV per atom and volumes by 1.6% on average. Its competing phases and elements may have used any of our builds. Put on one zero, their energies agreed within 0.13 meV per atom in nine of ten, but about one magnetic run in fifty ended in another state."}, "notes": ["A learned potential took the relaxation's first steps, and DFT finished it. No distortion of lower symmetry was looked for, except any that an order of spins or orbitals brings, so the crystal may be unstable against one.", "The hull is built from a list of measured and predicted phases of these elements, in the same method. Most of those were relaxed by a learned potential and then loosely by DFT, which in a few left the potential's cell as it was.", "In our tests the cohesive energies of 22 transition metals missed by 0.4 eV per atom on average, and a compound carries its elements' errors in proportion.", "A label such as Cu1 counts that element's sites, in the structure's order.", "Our list of phases has no other structure of this formula, so none was compared.", "Its gap is called direct or indirect in the zone of the magnetic cell, which is twice as large as the crystal's primitive cell and folds its bands.", "r²SCAN can choose the wrong magnetic order, or give one to a crystal that really has none."], "caution": "Some of these results are doubtful; see the notes after them.", "values": {"formation_energy_eV_per_atom": -0.449, "energy_above_hull_meV_per_atom": 0, "cohesive_energy_eV_per_atom": 3.93, "band_gap_eV": 0.83, "gap_is_direct": false, "least_direct_gap_eV": 0.91, "density_g_per_cm3": 4.4, "volume_Å3_per_atom": 18.34, "magnetic_order": "antiferromagnetic", "kind_of_order_is_decided_in_this_method": true, "net_moment_μB_per_formula_unit": 0.0, "dimensions_of_bonding": 3, "is_polar": true, "nearest_neighbours_Å": {"Ge–S": 2.22, "Cu–S": 2.27, "Fe–S": 2.31}, "neighbours": {"Cu1 and Cu2": "4 S at 2.27 to 2.30 Å [CuS₄ tetrahedron]", "Fe": "4 S at 2.31 Å [FeS₄ tetrahedron]", "Ge": "4 S at 2.22 to 2.33 Å [GeS₄ tetrahedron, angles 106 to 113°]", "S1": "2 Cu at 2.30 Å and 2 Ge at 2.33 Å", "S2 and S3": "1 Ge at 2.25 to 2.26 Å, 2 Cu at 2.28 to 2.29 Å and 1 Fe at 2.31 Å", "S4": "1 Ge at 2.22 Å and 3 Cu (1 at 2.27, 1 at 2.28 and 1 at 2.29 Å)"}, "shortest_distances_of_other_pairs_Å": {"Cu–Ge": 3.64, "Cu–Cu": 3.66, "Cu–Fe": 3.68, "Fe–Ge": 3.71, "Ge–Ge": 3.78}, "lowest_mixture_of_other_formulas": [{"formula": "Cu2FeGeS4", "space_group": "I-42m", "share_of_atoms": 0.571, "formation_energy_eV_per_atom": -0.471, "structure_is_from": "the Materials Project"}, {"formula": "Cu5Ge2S7", "space_group": "C2", "share_of_atoms": 0.4, "formation_energy_eV_per_atom": -0.427, "structure_is_by_analogy": true}, {"formula": "GeS2", "space_group": "P2_1/c", "share_of_atoms": 0.021, "formation_energy_eV_per_atom": -0.402, "structure_is_from": "the Materials Project"}, {"formula": "Ge", "share_of_atoms": 0.007}], "energy_above_that_mixture_meV_per_atom": 0}, "measured": ["Measured: density 4.35 g/cm³ (monoclinic, X-ray density)."], "structure": {"cell": {"a": 11.708, "b": 5.315, "c": 8.343, "beta": 98.55}, "sites": [["Cu", "4c", 0.1422, 0, 0.4335], ["Cu", "4c", 0.2118, 0.5029, 0.1429], ["Fe", "2a", 0, 0.0105, 0], ["Ge", "4c", 0.0754, 0.5195, 0.7167], ["S", "2b", 0, 0.2617, 0.5], ["S", "4c", 0.0705, 0.7556, 0.2168], ["S", "4c", 0.1445, 0.2593, 0.9229], ["S", "4c", 0.2171, 0.7508, 0.6444]], "relaxed_in": "r²SCAN", "before_relaxation": {"source": "a calculated one from the Open Quantum Materials Database", "space_group": "C2", "cell": {"a": 11.792, "b": 5.349, "c": 8.392, "beta": 98.41}, "sites": [["Cu", "4c", 0.1424, 0, 0.4343], ["Cu", "4c", 0.2113, 0.505, 0.1418], ["Fe", "2a", 0, 0.0131, 0], ["Ge", "4c", 0.075, 0.5222, 0.7178], ["S", "2b", 0, 0.2622, 0.5], ["S", "4c", 0.0711, 0.7629, 0.2138], ["S", "4c", 0.1434, 0.2568, 0.9248], ["S", "4c", 0.2184, 0.7537, 0.6447]]}}, "notes_on_the_results": {"notes": ["Through its 4 S, Cu1 shares corners with 6 Cu (Cu–S–Cu 106 to 112°), 1 Fe and 5 Ge. Through its 4 S, Cu2 shares corners with 5 Cu (Cu–S–Cu 108 to 112°), 3 Fe and 4 Ge. Through its 4 S, Fe shares corners with 8 Cu and 4 Ge. Through its 4 S, Ge shares corners with 9 Cu, 2 Fe and 1 Ge (Ge–S–Ge 108°).", "The formation energy is relative to fcc Cu, ferromagnetic bcc Fe, diamond Ge and orthorhombic S₈.", "Without a U, the gap in r²SCAN of a compound with moments on an open d shell can be several times too narrow."]}, "run_times": {"relaxation_and_ground_state": ["r²SCAN single point, 4 runs (14 atoms): from 18 s (36 k-points, spin-polarised) to 35 s (72 k-points, spin-polarised, light settings) on 4 vCPUs (AMD EPYC), summing to 1.8 min.", "r²SCAN single point, 11 runs (spin-polarised): from 14 s (14 atoms, 98 k-points, light settings) to 68 s (28 atoms, 96 k-points) on 16 vCPUs (AMD EPYC), summing to 5.5 min.", "r²SCAN relaxation (14 atoms, 72 k-points, spin-polarised, 5 steps): 25 s on 16 vCPUs (AMD EPYC).", "r²SCAN single point with band energies, 3 runs (28 atoms, 96 k-points, spin-polarised): from 1.7 min (bands at 30 k-points) to 4.4 min (bands at 185 k-points) on 16 vCPUs (AMD EPYC), summing to 8.2 min.", "Together these used 3.9 vCPU-hours."]}}